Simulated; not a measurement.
{"formula": "Sr2AuAs", "space_group": "Fm-3m", "property": "Bader charges", "method": {"name": "r²SCAN+rVV10, with Bader's analysis of the density", "program": "our DFT code", "known_error": "In our tests on over 100 crystals, our DFT code's and VASP's mean charges of an element differed by 0.01 e in the median, and by about 0.3 e at most, in perchlorates, where our DFT code's match a calculation with all the electrons."}, "notes": ["A Bader charge is not an oxidation state: in a salt it's usually smaller, and in an alloy it also counts how the atoms share the space.", "Our own script averages the atoms' charges, and gives any maximum of the density on a bond between two like atoms of a non-metal or metalloid to those atoms.", "The values leave out spin–orbit coupling."], "caution": "The crystal's structure or ground state is in some doubt; see the notes after the results.", "structure": {"cell": {"a": 7.561}, "sites": [["Sr", "8c", 0.25, 0.25, 0.25], ["Au", "4a", 0, 0, 0], ["As", "4b", 0.5, 0.5, 0.5]], "relaxed_in": "r²SCAN+rVV10", "starting_structure": "a calculated one from the Materials Project"}, "values": {"mean_charges_e": {"Sr": 1.4, "Au": -1.12, "As": -1.68}, "mean_basin_volumes_Å3": {"Sr": 19.1, "Au": 33.5, "As": 36.4}}, "ground_state": {"method": "r²SCAN+rVV10", "program": "our DFT code", "energy_above_hull_meV_per_atom": 37, "magnetic_order": "none"}, "notes_on_the_results": {"notes": ["The remaining notes are on the crystal's structure and ground state.", "At its size, the gap in r²SCAN+rVV10 is typically 20 to 40% too narrow, by our tests, and can be under half the real one."]}, "run_times": {"this_property": ["Our DFT code, r²SCAN+rVV10 single point with Bader charges (4 atoms, 7×7×7 k-mesh): 6 s on 4 vCPUs (AMD EPYC)."]}}